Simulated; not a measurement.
{"formula": "Ag2HgSiTe3Se", "space_group": "Cm", "property": "surface energy and band edges", "of": {"face": "(2 0 -1)", "terminations": ["2 Te, with Si at 0.36 Å beneath it as cut", "Te, with Se at 0.49 Å beneath it as cut"]}, "method": {"name": "r²SCAN+rVV10 on a slab", "program": "dft"}, "notes": ["The cut breaks 3.8 Ag–Te (2.83 Å), 1.9 Hg–Se (3.16 Å) and 1.9 Si–Te (2.55 Å) bonds per nm², for the two new faces together.", "The slab's two sides differ, so its energy and stress are their means, and any pair of numbers is in the order of the terminations.", "The slab is bare and stoichiometric. A learned potential (PET-OMat) chose its cut.", "The values leave out spin–orbit coupling.", "The remaining notes are on the crystal's structure and ground state.", "r²SCAN+rVV10 puts Cu's and Ag's filled d levels too high, so such a compound's gap is typically 0.6 to 1.1 eV too narrow, and can close."], "caution": "Some of these results are doubtful; see the notes after them.", "values": {"mean_surface_energy_J_per_m2": null, "ionisation_energy_eV": null, "electron_affinity_eV": null}, "structure": {"cell": {"a": 8.889, "b": 8.701, "c": 7.447, "beta": 125.55}, "sites": [["Ag", "4b", 0, 0.2259, 0], ["Hg", "2a", 0.4059, 0, 0.4877], ["Si", "2a", 0.9628, 0, 0.532], ["Te", "2a", 0.3158, 0, 0.7897], ["Te", "4b", 0.3719, 0.2748, 0.27], ["Se", "2a", 0.8376, 0, 0.7218]], "relaxed_in": "r²SCAN+rVV10", "starting_structure": "a calculated one from the Open Quantum Materials Database", "slab": {"atoms": 40, "thickness_A": 22.2, "surface_cell": {"a": 7.46, "b": 7.46, "gamma": 108.7}}}, "ground_state": {"method": "r²SCAN+rVV10", "program": "dft", "energy_above_hull_meV_per_atom": 45, "magnetic_order": "none"}, "notes_on_the_results": {"notes": ["As cut, the slab has an electric field inside, from a polar cut or from charge that passes between its sides, and it wasn't relaxed. Another termination of this face needn't have one. Such a field tilts a slab's levels, and makes its energy depend on its thickness. So its figures are unreliable, and none is given as a value.", "The remaining notes are on the crystal's structure and ground state.", "The crystal's relaxation moved far from the starting structure."], "on_the_method": {"known_error": "None applies, since it gives no value."}}, "run_times": {"this_property": ["The learned potential PET-OMat, first guess at the structure, which DFT may not use (8 atoms): 9 s on 4 vCPUs (AMD EPYC).", "The learned potential PET-OMat, screening and relaxations of candidate slabs, 4 runs (at most 128 atoms): from 67 s (1 face) to 5.6 min (12 faces) on 16 vCPUs, summing to 11 min.", "r²SCAN+rVV10 single point, 24 runs: from 27 s (16 atoms, 64 k-points) to 9.4 min (64 atoms, 40 k-points, cell with vacuum) on 16 vCPUs (AMD EPYC), summing to 69 min.", "r²SCAN+rVV10 single point, 4 runs: from 22 s (8 atoms, 150 k-points) to 87 s (16 atoms, 84 k-points) on 4 vCPUs, summing to 3.2 min.", "r²SCAN+rVV10 single point (48 atoms, 12 k-points, cell with vacuum): 5 s on one H100 GPU.", "r²SCAN+rVV10 relaxation in a fixed cell, 5 runs (6 k-points, cell with vacuum): from 83 s (48 atoms, 7 steps) to 3.3 min (64 atoms, 9 steps) on 16 vCPUs (AMD EPYC), summing to 13 min.", "r²SCAN+rVV10 relaxation in a fixed cell (48 atoms, 6 k-points, cell with vacuum, 6 steps): 8 s on one H100 GPU.", "r²SCAN+rVV10 single point with band energies, 3 runs (64 atoms, 12 k-points, bands at 17 k-points, cell with vacuum): 4.2 to 4.5 min each on 16 vCPUs (AMD EPYC), summing to 13 min.", "r²SCAN+rVV10 single point with band energies (8 atoms, 75 k-points, bands at 1 k-point): 16 s on 4 vCPUs (AMD EPYC).", "HSE06 single point with band energies (8 atoms, 75 k-points, bands at 3 k-points): 34 s on 16 vCPUs (AMD EPYC).", "HSE06 single point (8 atoms, 75 k-points): 1.8 min on 16 vCPUs (Intel Xeon).", "HSE06 single point (48 atoms, 6 k-points, cell with vacuum): 47 min on 32 vCPUs (AMD EPYC).", "Together these used 54 vCPU-hours and 13 s of an H100.", "These runs were for 7 cuts of its faces together."]}}